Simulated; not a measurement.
{"formula": "MgHg3Te4", "space_group": "P-43m", "property": "point defect", "of": {"defect": "Te on Hg's site"}, "method": {"name": "r²SCAN+rVV10 supercell at one k-point, searched from several starting structures in PBEsol, corrected for its size, and set against HSE06's band edges", "program": "VASP 6.6.1, with our DFT code for the band edges and the permittivity, and pydefect 0.10.1 for the correction", "known_error": "This sort of defect wasn't checked systematically, but donors' levels deeper than 0.1 eV were 0.4 eV from measured ones on average, and anion vacancies' 0.6 eV; formation energies were 0.5 eV off for Schottky and Frenkel pairs, nearly all in halides, and a like calculation of neutral oxygen vacancies was 0.8 eV off."}, "notes": ["Charges from +4 to −2 were calculated, in a supercell of 48 atoms whose images lie 11.3 Å apart. There, at one mean-value k-point, away from Γ, VASP relaxed 26 defect structures with PBEsol, and then, with r²SCAN+rVV10, the best at each charge that the defect held. A relaxation stops, often at its first step in the second functional, once it is predicted to gain under 4 meV more in the first or 8 meV in the second, and that gain is counted. One that runs out of steps may have up to 50 meV left. The size correction (after Kumagai and Oba) uses a static permittivity of 16.8, from our DFT code's perturbation theory with r²SCAN. That functional gives this crystal a direct gap of only 0.40 eV, so the permittivity is a rough one, from a coarse k-mesh that avoids the points of high symmetry.", "The remaining notes are on the crystal's structure and ground state.", "The ground state's two gaps alone don't show whether spin–orbit coupling has inverted the bands.", "With spin–orbit coupling a gap in r²SCAN+rVV10 is usually too narrow, unless the bands are inverted, so it needn't be nearer the real one than the gap without."], "caution": "Some of these results are doubtful; see the notes after them.", "structure": {"cell": {"a": 6.504}, "sites": [["Mg", "1a", 0, 0, 0], ["Hg", "3c", 0, 0.5, 0.5], ["Te", "4e", 0.2473, 0.2473, 0.2473]], "relaxed_in": "r²SCAN+rVV10", "starting_structure": "a calculated one, made by putting other elements into a structure from the Materials Project or the Crystallography Open Database and relaxing it with the learned potential PET-OMat"}, "values": {"host_band_gap_eV": 0.77, "stable_charges": [2, 1, 0], "transition_levels": [{"charges": "+2/+1", "above_valence_band_eV": 0.22, "below_conduction_band_eV": 0.55}, {"charges": "+1/0", "above_valence_band_eV": 0.3, "below_conduction_band_eV": 0.46}], "formation_energy_with_fermi_level_at_valence_band_top_eV": {"+3": 1.48, "+2": 1.05, "+1": 1.26, "0": 1.57, "-1": 2.5, "-2": 3.39}, "formation_energy_with_fermi_level_in_mid_gap_eV": 1.57, "growth_for_these_energies": {"favours_the_defect": "most", "chemical_potentials_from_elements_at_0_K_eV": {"Te": -0.09, "Hg": -0.23}, "in_equilibrium_with": ["the phases into which the crystal would decompose, in its place", "solid HgTe from the Materials Project", "solid MgTe from the Materials Project", "solid MgTe₂ from the Materials Project"]}, "opposite_growth": {"chemical_potentials_from_elements_at_0_K_eV": {"Te": -0.32, "Hg": 0.0}, "in_equilibrium_with": ["the phases into which the crystal would decompose, in its place", "elemental Hg", "solid HgTe from the Materials Project"], "adds_to_formation_energy_eV": 0.47}, "unpaired_electrons": {"+2": 0, "+1": 1, "0": 0}, "capture_of_a_carrier": {"charge_before": 1, "captures": "electron", "zero_phonon_line_eV": 0.46, "relaxation_energy_eV": 0.5, "mean_phonon_energy_meV": 13, "huang_rhys_factor": null, "classical_barrier_to_nonradiative_capture_eV": 0.0, "emission_peak_if_radiative_eV": null, "emission_width_at_300_K_eV": null}}, "ground_state": {"method": "r²SCAN+rVV10", "program": "our DFT code", "energy_above_hull_meV_per_atom": 13, "magnetic_order": "none"}, "notes_on_the_results": {"notes": ["Aligned by the mean electrostatic potential, HSE06's valence-band top lies 0.21 eV below r²SCAN+rVV10's, and its conduction-band bottom 0.19 eV above r²SCAN+rVV10's, whose gap is 0.36 eV with the supercell's settings. These values leave out spin–orbit coupling, which narrows the ground state's gap by 0.24 eV. Unless it is said below, a deep level stays put while those edges move, so its depth changes by that edge's shift.", "No negative state was found to be stable in the gap (though the crossing (0/−1) lies only 0.16 eV inside the conduction band).", "At a charge of +2, it has 4 Te at 2.94 to 2.99 Å, where Hg had 4 Te at 2.83 Å. At a charge of +1, with one unpaired electron and 80% of the atoms' spin on two Te, it has 4 Te at 2.91 to 3.36 Å, where Hg had 4 Te at 2.83 Å, and lies 0.6 Å off the site. At a charge of 0, it has 3 Te at 2.90 to 3.00 Å and 1 Mg at 3.53 Å, where Hg had 4 Te at 2.83 Å (of which 1 Te is now 3.72 Å away), and lies 1.1 Å off the site.", "At a charge of −2 it or the atoms near it can rearrange, but the best such structure that was found misses being stable by 0.29 eV where it comes nearest: it has 2 Te at 2.80 to 3.38 Å, 1 Hg at 2.88 Å and 1 Mg at 2.92 Å, where Hg had 4 Te at 2.83 Å (of which 2 Te are now 3.92 to 3.99 Å away), and lies 2.0 Å off the site, and one Te atom has moved 1.6 Å away from the defect's site.", "These energies put the crystal 13 meV per atom above its competing phases of other formulas, which is within the functional's error, so it is taken as level with them, which narrows the chemical potentials' range or fixes them.", "At a charge of +1 the defect can capture an electron from the conduction-band bottom, which frees 0.46 eV. The atoms then move, by 20.9 amu^½ Å in mass-weighted distance, and give 0.50 eV to phonons, which is more than that, so it gives off no light. Of that relaxation, 0.08 eV is the correction for the cell's size, mostly for the ions' polarisation beyond it. The motion and its forces are only those within the cell. By the forces that set off that motion, the phonons' mean energy is 13 meV, and so the Huang–Rhys factor is 39. The two states' parabolas cross 0.00 eV up, which is the classical barrier to capture without light. Any error in HSE06's gap passes into these energies. Stiff modes rule the phonons' mean energy, and far softer ones the atoms' motion, so that Huang–Rhys factor can't be trusted. In our tests in GaN, this method's emission peaks were 0.15 to 0.9 eV too low.", "That near the valence-band top, and at so high a charge, (+2/+1) may not lie in the gap at all, given the error of the correction for the cell's size. Not every starting structure settled in the search for a distortion that traps an electron at a charge of +2, so a lower state at a charge of +1 may have been missed.", "The charge +1 is stable by only 0.04 eV, which is within this method's error, so it may not be stable at all. Only the nearest neighbours are listed, so longer bonds may be left out.", "Another form of this crystal is 1 meV per atom lower, so this one may be unstable to a distortion that this supercell can't hold.", "The remaining notes are on the crystal's structure and ground state.", "In r²SCAN+rVV10, a gap as narrow as this crystal's is often half the real one, or less."]}, "run_times": {"this_property": ["Our DFT code, r²SCAN single point, 2 runs (8 atoms): 5 s (32 k-points) and 10 s (128 k-points) on 4 vCPUs (Intel Xeon 6975P-C).", "Our DFT code, r²SCAN single point with band energies, 3 runs (8 atoms, 5×5×5 k-mesh): from 7 s (bands at 4 k-points) to 26 s (bands at 36 k-points) on 4 vCPUs, summing to 45 s.", "Our DFT code, HSE06 single point with band energies (8 atoms, 54 k-points, bands at 1 k-point): 41 s on 16 vCPUs (AMD EPYC).", "Our DFT code, r²SCAN DFPT permittivity and Born charges with their ground state (8 atoms, 32 k-points): 5.0 min on 4 vCPUs (Intel Xeon 6975P-C).", "Our DFT code, r²SCAN DFPT Γ-point phonons with their ground state (8 atoms, 32 k-points): 13 min on 4 vCPUs (Intel Xeon 6975P-C).", "pydefect, finite-size charge corrections, 34 runs: 2 to 3 s each on 4 vCPUs, summing to 91 s.", "Its runs, timed or not, include those on the perfect crystal, and any on an element, but not those behind its hull of competing phases."]}}